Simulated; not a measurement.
{"formula": "LaCuSi3", "space_group": "I4mm", "property": "relaxed structure and formation energy", "method": {"name": "r²SCAN", "program": "dft", "known_error": "On alloys and other crystals with few anions or none in our tests, it missed measured formation enthalpies by 0.05 eV per atom and volumes by 1.5% on average. Its competing phases and elements may have used any of our builds. Put on one zero, their energies agreed within 0.13 meV per atom in nine of ten, but about one magnetic run in fifty ended in another state."}, "notes": ["A learned potential took the relaxation's first steps, and DFT finished it. No distortion of lower symmetry was looked for, except any that an order of spins or orbitals brings, so the crystal may be unstable against one.", "The hull is built from a list of measured and predicted phases of these elements, in the same method. Most of those were relaxed by a learned potential and then loosely by DFT, which in a few left the potential's cell as it was.", "In our tests the cohesive energies of 22 transition metals missed by 0.4 eV per atom on average, and a compound carries its elements' errors in proportion.", "The states at the Fermi level are averaged over about 0.1 eV.", "A label such as Si1 counts that element's sites, in the structure's order.", "The formation energy is relative to double hcp La, fcc Cu and diamond Si.", "Our list of phases has no other structure of this formula, so none was compared."], "values": {"formation_energy_eV_per_atom": -0.418, "energy_above_hull_meV_per_atom": 112, "cohesive_energy_eV_per_atom": 4.78, "band_gap_eV": 0.0, "states_at_fermi_level_per_eV_per_atom": 0.39, "unenhanced_sommerfeld_coefficient_mJ_per_K2_per_mol_of_atoms": 0.92, "density_g_per_cm3": 5.36, "volume_Å3_per_atom": 17.77, "magnetic_order": "none", "dimensions_of_bonding": 3, "is_polar": true, "nearest_neighbours_Å": {"Cu–Si": 2.41, "La–Si": 3.18}, "neighbours": {"La": "12 Si (4 at 3.18, 4 at 3.21 and 4 at 3.29 Å) and 5 Cu (4 at 3.35 and 1 at 3.36 Å) [1 more Si at 3.54 Å]", "Cu": "5 Si (1 at 2.41 and 4 at 2.43 Å) and 5 La (4 at 3.35 and 1 at 3.36 Å)", "Si1": "1 Cu at 2.41 Å, 4 Si at 2.49 Å and 4 La at 3.29 Å [1 more La at 3.54 Å]", "Si2": "2 Cu at 2.43 Å, 2 Si at 2.49 Å and 4 La (2 at 3.18 and 2 at 3.21 Å) [4 more Si at 3.09 Å]"}, "lowest_mixture_of_other_formulas": [{"formula": "La2CuSi3", "space_group": "Fmmm", "share_of_atoms": 0.4, "formation_energy_eV_per_atom": -0.811, "structure_is_from": "Alexandria"}, {"formula": "LaCu2Si2", "space_group": "I4/mmm", "share_of_atoms": 0.333, "formation_energy_eV_per_atom": -0.615, "structure_is_from": "the Materials Project"}, {"formula": "Si", "share_of_atoms": 0.267}], "energy_above_that_mixture_meV_per_atom": 112}, "structure": {"cell": {"a": 4.37, "c": 9.307}, "sites": [["La", "2a", 0, 0, 0], ["Cu", "2a", 0, 0, 0.3615], ["Si", "2a", 0, 0, 0.6202], ["Si", "4b", 0, 0.5, 0.2478]], "relaxed_in": "r²SCAN", "before_relaxation": {"source": "a calculated one from the Alexandria database", "space_group": "I4mm", "cell": {"a": 4.384, "c": 9.318}, "sites": [["La", "2a", 0, 0, 0], ["Cu", "2a", 0, 0, 0.3624], ["Si", "2a", 0, 0, 0.62], ["Si", "4b", 0, 0.5, 0.2479]]}}, "notes_on_the_results": {"notes": ["No lower state came from starting with parallel or opposed spins."]}, "run_times": {"relaxation_and_ground_state": ["The learned potential PET-MAD, first guess at the structure, which DFT may not use (5 atoms): 12 s on 4 vCPUs (Intel Xeon).", "r²SCAN single point, 11 runs: from 5 s (5 atoms, 392 k-points, light settings) to 26 s (10 atoms, 216 k-points, spin-polarised, light settings) on 4 vCPUs (Intel Xeon), summing to 2.2 min.", "r²SCAN single point (10 atoms, 256 k-points, spin-polarised, light settings): 21 s on 16 vCPUs (Intel Xeon).", "r²SCAN relaxation, 2 runs (5 atoms): 15 s (432 k-points, 6 steps) and 18 s (972 k-points, 5 steps) on 4 vCPUs (Intel Xeon).", "r²SCAN single point with band energies (5 atoms, 600 k-points, bands at 210 k-points): 22 s on 4 vCPUs (Intel Xeon).", "Together these used 19 vCPU-minutes."]}}